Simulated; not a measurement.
{"formula": "GaAl3O6", "space_group": "P-1", "property": "point defect", "of": {"defect": "Al on Ga's site"}, "method": {"name": "r²SCAN supercell at one k-point, searched from several starting structures in PBEsol, corrected for its size, and set against HSE06's band edges, with the energies of the states that are stable or nearly so from a larger supercell of 240 atoms", "program": "VASP 6.6.1, with our DFT code for the band edges and the permittivity, and pydefect 0.10.1 for the correction", "known_error": "This sort of defect wasn't checked systematically, but donors' levels deeper than 0.1 eV were 0.4 eV from measured ones on average, and anion vacancies' 0.6 eV; formation energies were 0.5 eV off for Schottky and Frenkel pairs, nearly all in halides, and a like calculation of neutral oxygen vacancies was 0.8 eV off; those tests had no larger supercell."}, "notes": ["Charges from +2 to −2 were calculated, in a supercell of 120 atoms whose images lie 10.2 Å apart. There, at one mean-value k-point, away from Γ, VASP relaxed 28 defect structures with PBEsol, and then, with r²SCAN, the best at each charge that the defect held. A relaxation stops, often at its first step in the second functional, once it is predicted to gain under 4 meV more in the first or 8 meV in the second, and that gain is counted. One that runs out of steps may have up to 50 meV left. The size correction (after Kumagai and Oba) uses a static permittivity of 8.2 to 9.6 by axis.", "An electron that might trap itself beside it wasn't sought. Only the nearest neighbours are listed, so longer bonds may be left out. HSE06 often makes so wide a gap too narrow, by a few tenths of an eV or, in the widest, by over 2 eV, so levels may lie further from one edge or both than is given, and one just inside the true gap may be missed. The edges' error also passes into the formation energies of charged states, and of those with a shallow or localised carrier.", "The remaining notes are on the crystal's structure and ground state.", "The gap in r²SCAN is typically 20 to 30% too narrow, by our tests."], "caution": "Some of these results are doubtful; see the notes after them.", "values": {"host_band_gap_eV": 5.76, "stable_charges": [0], "transition_levels": [], "formation_energy_with_fermi_level_at_valence_band_top_eV": {"0": -0.02}, "formation_energy_with_fermi_level_in_mid_gap_eV": -0.02, "growth_for_these_energies": {"favours_the_defect": "most", "chemical_potentials_from_elements_at_0_K_eV": {"Al": -3.23, "Ga": -0.18}, "in_equilibrium_with": ["the phases into which the crystal would decompose, in its place", "solid Al₂O₃ from the Materials Project"]}}, "structure": {"cell": {"a": 5.67, "b": 5.864, "c": 6.13, "alpha": 76.17, "beta": 76.28, "gamma": 89.99}, "sites": [["Ga", "2i", 0.2041, 0.2051, 0.181], ["Al", "2i", 0.2035, 0.7043, 0.1822], ["Al", "2i", 0.3173, 0.0799, 0.6822], ["Al", "2i", 0.3179, 0.579, 0.6813], ["O", "2i", 0.1093, 0.3299, 0.6803], ["O", "2i", 0.1165, 0.8329, 0.6678], ["O", "2i", 0.2577, 0.5078, 0.003], ["O", "2i", 0.2586, 0.9907, 0.0034], ["O", "2i", 0.433, 0.6613, 0.3453], ["O", "2i", 0.4389, 0.1643, 0.3518]], "relaxed_in": "r²SCAN", "starting_structure": "an ordered model of a disordered alloy, made by putting other elements into a structure from the Materials Project or the Crystallography Open Database and relaxing it with the learned potential PET-OMat"}, "ground_state": {"method": "r²SCAN", "program": "our DFT code", "energy_above_hull_meV_per_atom": 12, "magnetic_order": "none"}, "notes_on_the_results": {"notes": ["Aligned by the mean electrostatic potential, HSE06's valence-band top lies 0.90 eV below r²SCAN's, and its conduction-band bottom 0.22 eV above r²SCAN's, whose gap is 4.64 eV with the supercell's settings. Unless it is said below, a deep level stays put while those edges move, so its depth changes by that edge's shift.", "With r²SCAN, VASP also relaxed the states that are stable or nearly so in a larger supercell, of 240 atoms whose images lie 14.1 Å apart, and corrected them likewise. That changed their energies by 0.00 eV at +1 with the hole trapped and 0.00 eV at 0. The results include those changes, while the structures, the relaxation that follows a capture and any other state's energy are the first cell's. Counting from the valence-band top, the first cell alone gave (+1/0) at 0.68 eV. Not all of that is settled.", "At a charge of 0, it has 4 O at 1.76 to 1.80 Å, where Ga had 4 O at 1.82 to 1.86 Å. At a charge of +1 the defect has the localised hole. 78% of its orbital is on one O. The O's 3 bonds to Al, of 1.76 to 1.89 Å, lengthen by between 0.10 and 0.15 Å.", "These energies put the crystal 12 meV per atom above its competing phases of other formulas, which is within the functional's error, so it is taken as level with them, which narrows the chemical potentials' range or fixes them.", "The following capture's numbers are only for information, and aren't settled, since the energy of one of its two charges isn't. At a charge of +1 the defect can capture an electron from the conduction-band bottom, which frees 5.08 eV. The atoms then move, by 1.5 amu^½ Å in mass-weighted distance, and give 1.31 eV to phonons, so the emission peaks at 3.77 eV. Of that relaxation, 0.38 eV is the correction for the cell's size, mostly for the ions' polarisation beyond it. The motion and its forces are only those within the cell. By the forces that set off that motion, the phonons' mean energy is 74 meV, and so the Huang–Rhys factor is 18. That makes the band 0.73 eV wide at half its height in the cold, and 0.78 eV at 300 K. The two states' parabolas cross 2.7 eV up, which is the classical barrier to capture without light. Any error in HSE06's gap passes into these energies.", "A hole traps itself beside it by 0.68 eV, and in the perfect crystal by 0.67 eV, so the defect hardly binds it, and the energy and levels at a charge of +1 aren't counted.", "These numbers aren't settled, and are only for information. With the Fermi level at the valence-band top, the formation energy came out at 1.42 eV at a charge of +2 and −0.70 eV at +1. A localised carrier's energy is from an orbital of the distorted cell without it, and moves with its band edge from r²SCAN to HSE06. Counted from the valence-band top, the runs put the level (+1/0) at 0.68 eV.", "O₂ is taken as no richer than at 1000 K and 1 bar, and all else is at 0 K. When neutral it costs about nothing, so it mixes freely with the host."]}, "run_times": {"this_property": ["Our DFT code, r²SCAN single point (20 atoms, 48 k-points): 9 s on 4 vCPUs (Intel Xeon 6975P-C).", "Our DFT code, HSE06 single point with band energies (20 atoms, 36 k-points, bands at 6 k-points): 82 s on 16 vCPUs (AMD EPYC).", "Our DFT code, r²SCAN single point with band energies (20 atoms, 100 k-points, bands at 4 k-points): 10 s on 4 vCPUs (AMD EPYC 9R45).", "Our DFT code, r²SCAN DFPT Γ-point phonons, permittivity and Born charges with their ground state (20 atoms, 48 k-points, further k-points of its own for the field's response): 4 s on one H100 GPU.", "pydefect, finite-size charge corrections, 34 runs: 2 to 4 s each on 4 vCPUs, summing to 95 s.", "Its runs, timed or not, include those on the perfect crystal, and any on an element, but not those behind its hull of competing phases."]}}